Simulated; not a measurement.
{"formula": "MoS2", "space_group": "P6_3/mmc", "property": "core-level shift in X-ray photoemission", "of": {"line": "Mo 3d", "reference": "molybdenum, in space group 229"}, "method": {"name": "r²SCAN without spin–orbit coupling, with a core electron taken out of one atom in a supercell of 54 atoms, and the valence electrons relaxed (ΔSCF). Our own script subtracts the reference crystal's result", "program": "VASP 6.6.1, with our DFT code and pydefect 0.10.1 for a charged supercell's images", "known_error": "In our tests on 31 lines of mostly covalent crystals with a gap and no oxygen or halogen, it missed the measured shifts by 0.3 eV on average, usually too high, and by about 0.9 in diamond, AlN and ZnS, while in ionic oxides most shifts were about 1 eV too high."}, "notes": ["The hole leaves the supercell charged. The screening part includes a correction of +0.14 eV for its periodic images, with the electrons' permittivity of 5.8 to 14.7 that our DFT code gives in r²SCAN.", "Counted from the valence band's top, as the known error's measurements of such crystals are too, a shift tells as much of that top as of the atom's charge. Counted from the Fermi level, as most spectra are, the line would lie higher by up to that top's real distance from the conduction band. The top is r²SCAN's, whose error differs between kinds of state, so a small shift between two crystals with unlike tops may be the functional's.", "A positive shift is a higher binding energy than the reference's. The initial-state part is from the level's depth in the ground state, and the screening part is positive where the hole is screened less well than in the reference. Satellites, vibrations and surfaces are left out.", "The level's depth is from the crystal's own cell, and the screening part from two runs of the supercell with the same settings, with the hole and without. There the hole's atom is a species of its own, and the others may have softer PAW files.", "The reference was calculated at its measured structure."], "caution": "The crystal's structure or ground state is in some doubt; see the notes after the results.", "structure": {"cell": {"a": 3.173, "c": 12.435}, "sites": [["Mo", "2c", "1/3", "2/3", 0.25], ["S", "4f", "1/3", "2/3", 0.6249]], "relaxed_in": "r²SCAN+rVV10", "starting_structure": "a measured one from the Crystallography Open Database"}, "values": {"binding_energy_from_the_valence_band_top_eV": 228.69, "binding_energy_shift_eV": 0.79, "initial_state_part_eV": 0.52, "screening_part_eV": 0.27, "counted_from": "the valence band's top", "reference_counted_from": "the Fermi level"}, "ground_state": {"method": "r²SCAN+rVV10", "program": "our DFT code", "energy_above_hull_meV_per_atom": 0, "magnetic_order": "none"}, "notes_on_the_results": {"notes": ["The remaining notes are on the crystal's structure and ground state.", "At its size, the gap in r²SCAN+rVV10 is typically 20 to 40% too narrow, by our tests, and can be under half the real one."]}, "run_times": {"this_property": ["Our DFT code, r²SCAN DFPT permittivity and Born charges with their ground state (6 atoms, 363 k-points, 363-point k-mesh for the density and further k-points of its own for the field's response): 10 s on 16 vCPUs (AMD EPYC).", "pydefect, image-charge correction: 2 s on 4 vCPUs (AMD EPYC).", "Its runs, timed or not, include those on its reference."]}}